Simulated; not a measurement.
{"formula": "CaY2S3", "space_group": "P-3m1", "property": "electric field gradients and quadrupole couplings", "method": {"name": "r²SCAN", "program": "dft", "known_error": "In our tests on 74 crystals, 83 quadrupole couplings of various elements lay typically 10% from the measured ones, and within 25% four times in five, though small ones can be far off."}, "notes": ["The gradients are for atoms at rest. Vzz is the tensor's principal value of largest size. A coupling is the size of eQVzz/h, for the isotope's tabulated quadrupole moment Q (Stone, IAEA, INDC(NDS)-0833, 2021). A site's number counts its element's sites in the structure's order."], "caution": "Some of these results are doubtful; see the notes after them.", "values": {"sites": {"Ca": {"Vzz_1e21_V_per_m2": -0.14, "asymmetry": 0.0, "isotope": "43Ca", "quadrupole_coupling_size_MHz": 0.136, "highest_NQR_line_MHz": 0.029}, "Y": {"Vzz_1e21_V_per_m2": 0.11, "asymmetry": 0.0}, "S1": {"Vzz_1e21_V_per_m2": -0.09, "asymmetry": 0.0, "Vzz_axis": "along c", "isotope": "33S", "quadrupole_coupling_size_MHz": 0.154, "highest_NQR_line_MHz": 0.077}, "S2": {"Vzz_1e21_V_per_m2": 0.03}}}, "structure": {"cell": {"a": 3.943, "c": 9.658}, "sites": [["Ca", "1a", 0, 0, 0], ["Y", "2d", "1/3", "2/3", 0.3449], ["S", "1b", 0, 0, 0.5], ["S", "2d", "1/3", "2/3", 0.8287]], "relaxed_in": "r²SCAN", "starting_structure": "a calculated one from the Open Quantum Materials Database"}, "ground_state": {"method": "r²SCAN", "program": "dft", "energy_above_hull_meV_per_atom": 0, "magnetic_order": "none"}, "notes_on_the_results": {"notes": ["At S1, a coarser mesh of k-points changes the gradient by 23%.", "At S2, a coarser mesh of k-points changes the gradient by 41%.", "By Löwdin's projections, S1's p orbital along the axis of Vzz holds 1.57 electrons, and the two across it 1.56 each on average; S2's p orbital along the axis of Vzz holds 1.62 electrons, and the two across it 1.62 each on average. These counts move charge from anions to cations, so they compare only between sites with like neighbours, and to about 0.03 electron. In our tests an imbalance of under 0.2 electron followed the gradient poorly.", "At Ca and Y, a coarser mesh of k-points may change the gradient by up to a quarter, or by 0.04 × 10²¹ V/m² where it is small.", "At S2 the asymmetry comes out as 0.00, with Vzz along c, and 33S's coupling and highest NQR line as 0.052 and 0.026 MHz. Only Vzz is given as a value, and it shows only that the gradient is near zero, since in a metal so small a one may be mostly the k-mesh's noise."]}, "run_times": {"this_property": ["r²SCAN single point with electric field gradients (6 atoms, 3,087 k-points): 12 s on 16 vCPUs (AMD EPYC).", "r²SCAN single point with electric field gradients (6 atoms, 1,792 k-points): 15 s on 4 vCPUs (AMD EPYC).", "r²SCAN single point (6 atoms, 845 k-points): 13 s on 4 vCPUs (AMD EPYC).", "Together these used 5.1 vCPU-minutes."]}}